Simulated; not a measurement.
{"formula": "C9H6AuClN3PS3", "space_group": "P-1", "property": "band gap", "method": {"name": "HSE06, without phonons or spin–orbit coupling, but for the values that name the coupling", "program": "dft", "known_error": "In our tests on crystals of molecules or rare-gas atoms, HSE06's gap was 2 to 4.6 eV narrower than our G₀W₀'s and 3.8 narrower than one measured band gap, though 0.3 above one edge of absorption."}, "notes": ["The change that spin–orbit coupling makes to the gap is from HSE06 made self-consistent with it.", "Coordinates of k are in the reciprocal axes of the conventional cell."], "values": {"band_gap_eV": 4.02, "gap_type": "indirect", "valence_top_at": "zone-boundary point k = (0.5, −0.5, 0)", "conduction_bottom_at": "zone-boundary point k = (0.5, 0, 0)", "least_direct_gap_eV": 4.05, "least_direct_gap_at": "zone-boundary point k = (0.5, 0, 0)", "band_gap_with_spin_orbit_eV": 3.99, "gap_type_with_spin_orbit": "indirect, but nearly direct", "least_direct_gap_with_spin_orbit_eV": 4.01}, "structure": {"cell": {"a": 8.45, "b": 8.598, "c": 9.496, "alpha": 91.24, "beta": 98.21, "gamma": 105.45}, "sites": [["Au", "2i", 0.0584, 0.4833, 0.3034], ["C", "2i", 0.0211, 0.0675, 0.1763], ["C", "2i", 0.1663, 0.861, 0.1868], ["C", "2i", 0.1772, 0.1128, 0.1392], ["C", "2i", 0.2866, 0.634, 0.0394], ["C", "2i", 0.299, 0.1267, 0.5419], ["C", "2i", 0.335, 0.4843, 0.8687], ["C", "2i", 0.3638, 0.2863, 0.5193], ["C", "2i", 0.4108, 0.6329, 0.8257], ["C", "2i", 0.4292, 0.7465, 0.3256], ["P", "2i", 0.2311, 0.6789, 0.2095], ["N", "2i", 0.2584, 0.9954, 0.1455], ["N", "2i", 0.2654, 0.4851, 0.9895], ["N", "2i", 0.4828, 0.6431, 0.4056], ["H", "2i", 0.066, 0.8613, 0.82], ["H", "2i", 0.1815, 0.0455, 0.4944], ["H", "2i", 0.2343, 0.2315, 0.1051], ["H", "2i", 0.304, 0.3581, 0.4488], ["H", "2i", 0.3278, 0.3706, 0.8138], ["H", "2i", 0.4689, 0.6603, 0.7316], ["S", "2i", 0.0246, 0.1274, 0.7781], ["S", "2i", 0.3952, 0.7809, 0.9404], ["S", "2i", 0.4339, 0.0618, 0.6622], ["Cl", "2i", 0.1073, 0.7183, 0.5826]], "relaxed_in": "r²SCAN+rVV10", "starting_structure": "a measured one from the Crystallography Open Database"}, "ground_state": {"method": "r²SCAN+rVV10", "program": "dft", "energy_above_hull_meV_per_atom": 363, "band_gap_eV": 3.18, "band_gap_with_spin_orbit_eV": 3.12, "magnetic_order": "none"}, "run_times": {"this_property": ["HSE06 single point with band energies, 2 runs (48 atoms, 8 k-points): 19 s (bands at 5 k-points) and 22 s (bands at 2 k-points) on 32 vCPUs.", "HSE06+SOC single point with band energies (48 atoms, 8 k-points, bands at 2 k-points): 2.2 min on 32 vCPUs (Intel Xeon).", "Together these used 92 vCPU-minutes."]}}